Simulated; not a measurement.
{"formula": "BaHgBr6", "space_group": "P2/m", "property": "refractive index and optical absorption", "method": {"name": "r²SCAN+rVV10 by independent particles, moved to HSE06's gap, without excitons, local fields, phonons or spin–orbit coupling", "program": "dft", "known_error": "In our tests on 54 crystals with direct gaps over 1.2 eV, it missed the refractive index measured below the gap by 3% on average, while Abbe numbers were about a quarter too high, and absorption near the edge was often only half the measured."}, "notes": ["Local fields, which are strong in a molecule or a molecular ion, would lower the index most along its bonds, and can halve the birefringence. If p, d or f levels of Hg form a band edge, spin–orbit coupling mixes them, which can shrink the spread between polarisations.", "The onsets share the error of HSE06's gap. In our tests on 150 semiconductors to which it gave 1 to 4 eV, HSE06 missed the measured gap by 0.3 eV on average, and was up to about 1 eV too narrow in ionic ones.", "Coordinates of k are in the reciprocal axes of the conventional cell.", "The remaining notes are on the crystal's structure and ground state.", "The gap of a halide in r²SCAN+rVV10 is typically 25 to 35% too narrow, by our tests."], "structure": {"cell": {"a": 7.774, "b": 4.811, "c": 7.836, "beta": 98.6}, "sites": [["Ba", "1a", 0, 0, 0], ["Hg", "1e", 0.5, 0.5, 0], ["Br", "2m", 0.127, 0, 0.4265], ["Br", "2m", 0.4026, 0, 0.2042], ["Br", "2n", 0.1941, 0.5, 0.819]], "relaxed_in": "r²SCAN+rVV10", "starting_structure": "a calculated one from the Alexandria database"}, "values": {"refractive_index_at_long_wavelengths": 2.18, "electronic_permittivity": 4.76, "refractive_index_at_589_nm": 2.52, "refractive_index_at_589_nm_by_polarisation": {"along b": 1.92, "at 43° from c": 1.98, "at 34° from a": 3.37}, "birefringence_at_long_wavelengths": 0.841, "birefringence_at_589_nm": 1.449, "abbe_number": null, "onset_of_direct_absorption_at_1_per_μm_eV": 2.74, "onset_above_band_gap_eV": 0.27, "onset_of_direct_absorption_at_10_per_μm_eV": 2.74, "direct_absorption_at_589_nm_per_μm": 0, "efficiency_of_an_ideal_solar_cell_0.5_μm_thick_by_direct_absorption_percent": 7.2}, "ground_state": {"method": "r²SCAN+rVV10", "program": "dft", "energy_above_hull_meV_per_atom": 74, "magnetic_order": "none"}, "notes_on_the_results": {"notes": ["Every transition is moved up by 0.57 eV, which makes the least direct gap 2.74 eV, as in HSE06. The band gap in HSE06 is 2.47 eV, and without phonons nothing is absorbed between the two.", "The transition across r²SCAN+rVV10's least direct gap, at a point near k = (0.28, 0.06, −0.2), is allowed: its Kane energy 2|p|²/m is 3.30 eV, as a mean over polarisations.", "Some polarisation reaches 1 per μm at 2.74 eV, and at 3.07 eV all of them do, a spread of 0.33 eV. The first polarisation lies at 38° from a and the last at 45° from c, 88° apart.", "Up to 10 eV, the mean ε₂, smoothed by 0.1 eV, has peaks of 12 at 2.9 eV and 4.3 at 8.6 eV.", "The mean index rises by 0.6381 from 656 to 486 nm, for an Abbe number of 2.4, which doesn't count, since the crystal absorbs at or near those wavelengths.", "Sunlight (AM1.5G) offers 6.6 mA/cm² above the band gap of 2.47 eV, of which a film 500 nm thick on a mirror, with no reflection at its front, absorbs 3.7 by direct transitions. With only the radiative loss of a perfect absorber with that gap, a film's efficiency would be 7.2%.", "The remaining notes are on the crystal's structure and ground state.", "The crystal's relaxation began in space group P-1 with 8 atoms in the primitive cell, and ended within 0.03 Å of the higher symmetry of space group P2/m."]}, "run_times": {"this_property": ["HSE06 single point with band energies (8 atoms, 40 k-points, bands at 7 k-points): 23 s on 16 vCPUs (Intel Xeon).", "r²SCAN+rVV10 single point with independent-particle optics (8 atoms, 54 k-points, 91 bands, k·p interpolation between the k-points): 87 s on 4 vCPUs (Intel Xeon).", "r²SCAN+rVV10 single point with independent-particle optics (8 atoms, 54 k-points, 1 k-point for the optics, 22 empty bands): 50 s on 4 vCPUs (Intel Xeon).", "Together these used 15 vCPU-minutes."]}}